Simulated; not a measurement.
{"formula": "Ba3InSe4Cl", "space_group": "I4/mcm", "property": "spin–orbit splittings at the band edges", "method": {"name": "r²SCAN with spin–orbit coupling", "program": "dft", "known_error": "In our tests on 11 semiconductors with no atom heavier than tellurium, r²SCAN's split-off energies were typically 5% under the measured ones (in Carrier and Wei, arXiv:cond-mat/0403409), while its gaps are usually too narrow, and its spin splittings have had only one test against measurement (Sakano et al., arXiv:1205.3005)."}, "notes": ["The bands, and so the gap, were made self-consistent with spin–orbit coupling, with no atom moved.", "The crystal has an inversion, which with time reversal keeps every level twofold, so no band's spins are split.", "Coordinates of k are in the reciprocal axes of the conventional cell.", "The remaining notes are on the crystal's structure and ground state.", "The gap in r²SCAN+rVV10 is typically 20 to 30% too narrow, by our tests."], "values": {"r²SCAN_gap_without_the_coupling_eV": 2.83, "r²SCAN_gap_with_the_coupling_eV": 2.73, "valence_top_at": "Γ", "conduction_bottom_at": "zone-boundary point k = (0, 0, 1)", "valence_split_off_energy_eV": 0.4, "valence_spin_splitting_meV": 0, "valence_spin_splitting_coefficient_α_eV_Å": 0, "conduction_spin_splitting_meV": 0, "conduction_spin_splitting_coefficient_α_eV_Å": 0}, "structure": {"cell": {"a": 8.527, "c": 15.142}, "sites": [["Ba", "4a", 0, 0, 0.25], ["Ba", "8h", 0.1527, 0.6527, 0], ["In", "4b", 0, 0.5, 0.25], ["Se", "16l", 0.1627, 0.6627, 0.3575], ["Cl", "4c", 0, 0, 0]], "relaxed_in": "r²SCAN+rVV10", "starting_structure": "a measured one from the Crystallography Open Database"}, "ground_state": {"method": "r²SCAN+rVV10", "program": "dft", "energy_above_hull_meV_per_atom": 0, "magnetic_order": "none"}, "notes_on_the_results": {"notes": ["Without the coupling, the valence edge at Γ has three levels within 120 meV. With it, the second pair of levels there lies 91 meV lower than the first, and the third 458 meV lower. That fits one threefold level which the crystal field has split, with a split-off energy of 402 meV, though the levels' orbitals weren't examined.", "Without the coupling, the conduction edge isn't a threefold level that lies clear of the other bands, so it gets no split-off energy."]}, "run_times": {"this_property": ["r²SCAN single point, 2 runs (18 atoms): 16 s (16 k-points) and 26 s (75 k-points) on 4 vCPUs (AMD EPYC).", "r²SCAN single point with band energies (18 atoms, 16 k-points, bands at 37 k-points): 11 s on 16 vCPUs (Intel Xeon).", "r²SCAN single point with band energies (18 atoms, 16 k-points, bands at 13 k-points): 25 s on 4 vCPUs (AMD EPYC).", "r²SCAN+SOC single point with band energies (18 atoms, 16 k-points, with a search for the band edges over many further k-points): 35 s on 16 vCPUs (AMD EPYC).", "Together these used 17 vCPU-minutes."]}}